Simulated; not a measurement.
{"formula": "NaCrSi2O6", "space_group": "C2/c", "property": "the elastic constants, and the bulk, shear and Young's moduli", "method": {"name": "small strains, starting from the crystal as relaxed in optB88-vdW", "program": "VASP 6.6.1", "run_in": "optB88-vdW", "as_run": ["VASP strained the relaxed crystal, in optB88-vdW."], "in_general": "The cell is strained slightly along each independent direction, its atoms are relaxed, and the elastic constants are read from the stresses, in the ground state's own method and magnetic order. The moduli are Hill's means for a dense polycrystal at 0 K. They say how a perfect crystal gives at first, and nothing of when it yields or breaks. Our DFT code, VASP or ABINIT gives the forces and stresses, and our own scripts fit the constants to them. Outside our DFT code they also relax the atoms, and they correct VASP's stress for its cutoff."}, "notes": ["VASP strained the relaxed crystal, in optB88-vdW."], "structure": {"cell": {"a": 9.648, "b": 8.727, "c": 5.293, "beta": 107.35}, "sites": [["Na", "4e", 0, 0.1994, 0.25], ["Cr", "4e", 0, 0.5917, 0.25], ["Si", "8f", 0.2073, 0.0924, 0.7668], ["O", "8f", 0.1138, 0.4191, 0.1371], ["O", "8f", 0.1393, 0.2605, 0.6924], ["O", "8f", 0.1456, 0.0119, 0.9938]], "relaxed_in": "optB88-vdW", "starting_structure": "a measured one from the Crystallography Open Database"}, "values": {"bulk_modulus_in_GPa": 123, "shear_modulus_in_GPa": 73, "Young's_modulus_in_GPa": 183}, "notes_on_the_results": {"notes": ["Elastic constants in GPa (atoms relaxed under strains of about 1%, x along a and y in the plane of a and b): C₁₁ = 224, C₁₂ = 88.9, C₁₃ = 57.9, C₂₂ = 205, C₂₃ = 62.1, C₃₃ = 277, C₄₄ = 67.5, C₅₅ = 50.6, C₆₆ = 96.2, C₁₅ = 16.3, C₂₅ = 11.0, C₃₅ = 15.8, C₄₆ = −1.3.", "A polycrystal, by Hill's mean: bulk modulus 123 GPa, shear modulus 73.0 GPa, Young's modulus 183 GPa, Poisson's ratio 0.25."]}, "run_times": {"this_calculation": ["The learned potential PET-OMat, finite-difference Hessian to precondition DFT's relaxation, 9 runs (20 atoms): 10 to 12 s each on 4 vCPUs (AMD EPYC), summing to 1.7 min.", "VASP, optB88-vdW relaxation in a fixed cell for the elastic constants, 9 runs (20 atoms, 90 k-points, spin-polarised): from 3.9 min (2 steps) to 11 min (3 steps) on 32 vCPUs (AMD EPYC), summing to 68 min.", "Together these used 36 vCPU-hours."]}}